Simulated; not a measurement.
{"reaction": "Co(mmp)3 → Co(mmp)2 + mmp", "what": "Loss of mmp from tris(1-methoxy-2-methyl-2-propoxo)cobalt as a radical, in the gas", "ligands": {"mmp": "1-methoxy-2-methyl-2-propoxo"}, "about": "Each species is calculated as one uncharged molecule in vacuum, in its lowest form found, whatever its form in a real solid, liquid or vapour. Molecules are chosen to fill series, and some have never been made.", "series": ["Loss of mmp from M(mmp)3 as a radical, in the gas", "Loss of X from CoX3 as a radical, in the gas"], "method": {"program": "The DFT code, in Gaussian basis sets, with all electrons and scalar relativity (X2C).", "structures": "Shapes, conformers and spins were searched with the learned potential OrbMol-v2. The lowest few of each spin were then relaxed in PBE0-D3(BJ), which also gave the harmonic vibrations. That used x2c-TZVPPall on C and H, and the energies' basis on other atoms.", "energies": "Single points on those structures, each with a search for lower electronic states, in x2c-TZVPPall (quadruple zeta from K on) with added diffuse functions, and with no counterpoise correction. Open shells are unrestricted, and so is a singlet where that lowers it. Each species has the spin that is lowest in ωB97M-V, which is the main method. ωB97M(2) is a double hybrid. Its second-order term can fail badly for a partly filled d shell, above all in the first row.", "thermal_terms": "An ideal gas at 1 bar, of rigid rotors with PBE0-D3(BJ)'s unscaled harmonic vibrations. The entropy of modes under about 100 cm⁻¹ is damped by Grimme's formula. Only one conformer counts, so entropies and free energies of floppy molecules are rough. All the methods share these terms, and the spin–orbit shift.", "charges_and_bond_orders": "Intrinsic charges and spin populations come from the DFT code's own form of intrinsic atomic orbitals, and bond orders are Wiberg–Mayer indices in similar orbitals.", "spin_orbit_coupling": "Only degenerate radicals' first-order lowering is counted, from their PBE0 orbitals, or for a free atom from the DFT code's built-in PBE atom."}, "check_against_measurements": "This reaction counts as unchecked, as the check had too few cases like it. On 30 measured transition metals' bond enthalpies (nearly all to F, Cl or methyl, and none of them to Zr or Hf), ωB97M-V is off by a mean of 18 kJ/mol (4.8%), and passes the marks that were set beforehand.", "check_of_the_search": "Of 139 random reactions that were searched again, with 2.5 times the effort and other random starts, 0 of 263 species and 2 of 32 saddles came out over 4 kJ/mol lower. The largest fall in a barrier was 41 kJ/mol (13%). The reaction enthalpies moved by a mean of 0.1 kJ/mol (0.04%). That leaves out 1 whose repeat hadn't ended.", "doubts": ["Some of these results are doubtful; see the notes after them."], "products_less_reactants": {"enthalpy_at_298_K_kJ_per_mol": {"ωB97M-V": 177.1, "PBE0-D3(BJ)": 181.5, "r²SCAN-D4": 219.9, "ωB97M(2)": 197.6}, "agreement": "The 4 values agree on its sign. They span 43 kJ/mol, or 24% of ωB97M-V's.", "its_parts_kJ_per_mol": {"ωB97M-V electronic energy": 188.3, "spin–orbit shift": 0.0, "PBE0-D3(BJ) zero-point energy": -12.1, "heating to 298 K": 0.9}, "PBE0-D3(BJ)_entropy_at_298_K_J_per_mol_K": 215, "ωB97M-V_Gibbs_energy_at_1_bar_kJ_per_mol": {"298 K": 113, "500 K": 68, "700 K": 22}, "D3(BJ)_dispersion's_part_of_PBE0's_value_kJ_per_mol": 34.0}, "the_broken_bond_in_PBE0-D3(BJ)": {"ligand": "mmp", "binds": "by 1 of its 2 possible donor atoms", "distances_Å": {"Co–O": [1.767, 3.384]}, "sum_of_those_bonds'_orders": 0.73, "relaxed_force_constant_N_per_m": 330, "ligand's_intrinsic_charge_e": -0.5, "ligand's_Bader_charge_e": -0.54, "electronic_energy_to_part_the_unrelaxed_fragments_kJ_per_mol": 277, "their_relaxation_afterwards_kJ_per_mol": {"the rest": -70, "the ligand": -13}}, "ceilings_on_the_rate": {"method": "A rough ceiling, as no path was searched: the equilibrium constant, times the rate at which the two products would rejoin if every collision of hard spheres 5 Å across did so, and at most kT/h. A barrier to rejoining, a change of spin or the need to line up makes the real rate lower, perhaps by powers of ten. It's the forward rate alone, in the high-pressure limit, so a small molecule at a reactor's pressure can be far slower, and a surface far faster. The rates aren't checked against measurements, and an error of 10 kJ/mol changes one 8-fold at 300 °C. The methods share their entropies, whose error can be tenfold too, and isn't in the spread.", "200 °C": {"log10_of_the_rate_per_s": {"ωB97M-V": 1.5, "PBE0-D3(BJ)": 1.0, "r²SCAN-D4": -3.2, "ωB97M(2)": -0.7}, "spread_across_methods_in_powers_of_ten": 4.7, "in_ωB97M-V": {"set_by": "the products' parting", "ΔH_kJ_per_mol": 176, "log10_of_the_prefactor_of_exp(−ΔH/RT)_per_s": 20.9}}, "300 °C": {"log10_of_the_rate_per_s": {"ωB97M-V": 5.0, "PBE0-D3(BJ)": 4.6, "r²SCAN-D4": 1.1, "ωB97M(2)": 3.1}, "spread_across_methods_in_powers_of_ten": 3.9, "in_ωB97M-V": {"set_by": "the products' parting", "ΔH_kJ_per_mol": 175, "log10_of_the_prefactor_of_exp(−ΔH/RT)_per_s": 20.9}}, "400 °C": {"log10_of_the_rate_per_s": {"ωB97M-V": 7.4, "PBE0-D3(BJ)": 7.0, "r²SCAN-D4": 4.0, "ωB97M(2)": 5.8}, "spread_across_methods_in_powers_of_ten": 3.3, "in_ωB97M-V": {"set_by": "the products' parting", "ΔH_kJ_per_mol": 173, "log10_of_the_prefactor_of_exp(−ΔH/RT)_per_s": 20.8}}}, "species": [{"species": "Co(mmp)3", "name": "tris(1-methoxy-2-methyl-2-propoxo)cobalt", "formula": "C15H33CoO6", "spin": "quintet", "⟨S²⟩_in_ωB97M-V": 6.012, "spins_tried": ["singlet", "triplet", "quintet"], "electronic_energies_of_other_low_spins_over_this_one_kJ_per_mol": {"triplet": {"ωB97M-V": 8.3, "PBE0-D3(BJ)": 22.0, "r²SCAN-D4": 4.5, "ωB97M(2)": -17.6}, "broken-symmetry singlet (a mixture of spins, with ⟨S²⟩ = 0.24 in ωB97M-V)": {"ωB97M-V": 22.6, "PBE0-D3(BJ)": 62.9, "r²SCAN-D4": 33.1, "ωB97M(2)": -20.9}}, "starts_relaxed": {"by the learned potential": 110, "by DFT, until clearly higher": 6}, "in_PBE0-D3(BJ)": {"bonds_to_the_centre": [{"ligand": "mmp", "count": 1, "binds": "by 2 of its 2 possible donor atoms", "distances_Å": {"Co–O": [1.844, 2.174]}, "sum_of_those_bonds'_orders": 0.72, "ligand's_intrinsic_charge_e": -0.55}, {"ligand": "mmp", "count": 1, "binds": "by 1 of its 2 possible donor atoms", "distances_Å": {"Co–O": [1.767, 3.384]}, "sum_of_those_bonds'_orders": 0.73, "relaxed_force_constant_N_per_m": 330, "ligand's_intrinsic_charge_e": -0.5}, {"ligand": "mmp", "count": 1, "binds": "by 2 of its 2 possible donor atoms", "distances_Å": {"Co–O": [1.855, 2.143]}, "sum_of_those_bonds'_orders": 0.72, "ligand's_intrinsic_charge_e": -0.55}], "angles_degrees": {"O–Co–O": [80, 82, 87, 90, 98, 100, 112, 117, 131, 161]}, "centre's_charge_e": {"intrinsic": 1.6, "Bader": 1.68}, "centre's_intrinsic_spin_population": 3.02, "dipole_moment_D": 1.72, "highest_filled_level_eV": -6.41, "orbital_gap_eV": 4.13, "zero_point_energy_kJ_per_mol": 1255.8, "entropy_at_298_K_J_per_mol_K": 761, "strongest_harmonic_infrared_bands_[cm⁻¹,km/mol]": [[999, 165], [1142, 154], [1208, 414], [3033, 172], [3126, 167]], "atoms_Å": "Co 0.000 0.000 0.000; O 0.996 0.175 -1.541; C 0.339 0.337 -2.766; C 0.929 -0.631 -3.783; C 0.497 1.775 -3.251; C -1.142 0.005 -2.581; O -1.559 0.634 -1.376; C -2.890 0.318 -1.011; H 0.411 -0.575 -4.744; H 0.862 -1.652 -3.405; H 1.981 -0.392 -3.945; H 0.005 2.467 -2.566; H 1.557 2.030 -3.297; H 0.067 1.909 -4.246; H -1.751 0.371 -3.415; H -1.279 -1.076 -2.473; H -3.091 0.827 -0.071; H -2.996 -0.760 -0.869; H -3.580 0.674 -1.782; O -0.342 1.144 1.303; C -0.106 2.499 1.561; C 0.375 2.627 3.001; C -1.414 3.256 1.358; C 0.924 3.070 0.594; O 2.176 2.469 0.788; C 3.086 2.813 -0.221; H 0.552 3.672 3.263; H -0.380 2.219 3.674; H 1.302 2.072 3.135; H -1.307 4.314 1.608; H -2.183 2.825 2.000; H -1.744 3.172 0.320; H 1.001 4.158 0.738; H 0.576 2.889 -0.432; H 2.748 2.441 -1.195; H 3.227 3.900 -0.280; H 4.042 2.350 0.023; O -0.858 -1.643 0.079; C -0.182 -2.692 0.704; C -0.573 -4.007 0.045; C -0.528 -2.712 2.191; C 1.316 -2.474 0.512; O 1.591 -1.130 0.886; C 2.937 -0.751 0.668; H -0.358 -3.971 -1.025; H -1.644 -4.170 0.172; H -0.041 -4.855 0.484; H -0.042 -3.543 2.708; H -0.223 -1.776 2.662; H -1.608 -2.814 2.305; H 1.583 -2.609 -0.544; H 1.917 -3.150 1.129; H 3.038 0.266 1.037; H 3.170 -0.782 -0.399; H 3.601 -1.422 1.221"}}, {"species": "Co(mmp)2", "name": "bis(1-methoxy-2-methyl-2-propoxo)cobalt", "formula": "C10H22CoO4", "spin": "quartet", "⟨S²⟩_in_ωB97M-V": 3.759, "spins_tried": ["doublet", "quartet"], "electronic_energies_of_other_low_spins_over_this_one_kJ_per_mol": {"broken-symmetry doublet (a mixture of spins, with ⟨S²⟩ = 0.89 in ωB97M-V)": {"ωB97M-V": 19.4, "PBE0-D3(BJ)": 26.4, "r²SCAN-D4": -3.3, "ωB97M(2)": -14.0}}, "starts_relaxed": {"by the learned potential": 66, "by DFT, until clearly higher": 4}, "in_PBE0-D3(BJ)": {"bonds_to_the_centre": [{"ligand": "mmp", "count": 2, "binds": "by 2 of its 2 possible donor atoms", "distances_Å": {"Co–O": [1.847, 2.119]}, "sum_of_those_bonds'_orders": 0.65, "ligand's_intrinsic_charge_e": -0.63}], "angles_degrees": {"O–Co–O": [83, 97, 180]}, "centre's_charge_e": {"intrinsic": 1.26, "Bader": 1.31}, "centre's_intrinsic_spin_population": 2.71, "dipole_moment_D": 0.0, "highest_filled_level_eV": -5.91, "orbital_gap_eV": 5.12, "zero_point_energy_kJ_per_mol": 835.1, "entropy_at_298_K_J_per_mol_K": 593, "strongest_harmonic_infrared_bands_[cm⁻¹,km/mol]": [[679, 159], [1000, 299], [1154, 222], [1211, 223], [3023, 134]], "atoms_Å": "Co 0.000 0.000 0.000; O 1.551 0.807 0.595; C 1.582 2.200 0.552; C 2.014 2.670 -0.837; C 2.547 2.725 1.606; C 0.182 2.738 0.869; O -0.746 1.981 0.101; C -2.105 2.287 0.337; H 1.290 2.352 -1.591; H 2.110 3.758 -0.889; H 2.978 2.223 -1.080; H 3.555 2.375 1.378; H 2.269 2.341 2.589; H 2.561 3.817 1.643; H 0.079 3.800 0.620; H -0.042 2.595 1.933; H -2.329 3.300 -0.009; H -2.337 2.209 1.404; H -2.691 1.557 -0.217; O -1.551 -0.807 -0.595; C -1.582 -2.201 -0.551; C -2.547 -2.725 -1.605; C -2.015 -2.670 0.838; C -0.182 -2.739 -0.867; O 0.746 -1.981 -0.100; C 2.104 -2.287 -0.336; H -3.555 -2.375 -1.377; H -2.561 -3.818 -1.642; H -2.269 -2.341 -2.588; H -2.111 -3.757 0.891; H -2.979 -2.222 1.081; H -1.291 -2.351 1.592; H 0.042 -2.597 -1.932; H -0.080 -3.801 -0.618; H 2.329 -3.300 0.009; H 2.337 -2.209 -1.403; H 2.691 -1.557 0.217"}}, {"species": "mmp", "name": "1-methoxy-2-methyl-2-propoxyl radical", "formula": "C5H11O2", "smiles": "COCC(C)(C)[O]", "spin": "doublet", "⟨S²⟩_in_ωB97M-V": 0.755}], "notes_on_the_results": {"doubts": ["The methods disagree on the spin of Co(mmp)3: the triplet is lower in ωB97M(2). Every value is for the quintet.", "The methods disagree on the spin of Co(mmp)3: the broken-symmetry singlet (a mixture of spins, with ⟨S²⟩ = 0.24 in ωB97M-V) is lower in ωB97M(2). Every value is for the quintet.", "The methods disagree on the spin of Co(mmp)2: the broken-symmetry doublet (a mixture of spins, with ⟨S²⟩ = 0.89 in ωB97M-V) is lower in r²SCAN-D4 and ωB97M(2). Every value is for the quartet."]}, "run_times": ["search over shapes, conformers and spins, with the learned potential OrbMol-v2, 3 runs (18 to 55 atoms): 52 to 2,554 s each on 4 vCPUs (AMD EPYC).", "PBE0-D3(BJ) relaxations and vibrations, in the DFT code (55 atoms): 6,291 s on 32 vCPUs (AMD EPYC).", "single points in four functionals, with PBE0's charges and bond orders, in the DFT code, 3 runs (55 atoms): 826 to 1,299 s each on 32 vCPUs (AMD EPYC, Intel Xeon).", "PBE0-D3(BJ) relaxations and vibrations, in the DFT code (37 atoms): 3,430 s on 16 vCPUs (AMD EPYC).", "single points in four functionals, with PBE0's charges and bond orders, in the DFT code, 2 runs (37 atoms): 836 to 959 s each on 16 vCPUs (AMD EPYC).", "PBE0-D3(BJ) relaxations and vibrations, in the DFT code (18 atoms): 111 s on 8 vCPUs (AMD EPYC).", "single points in four functionals, with PBE0's charges and bond orders, in the DFT code (18 atoms): 78 s on 8 vCPUs (AMD EPYC).", "PBE0-D3(BJ) single points of the two unrelaxed fragments, in the DFT code (37 atoms): 63 s on 16 vCPUs (AMD EPYC)."]}